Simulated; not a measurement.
{"formula": "CsAgInF6", "space_group": "Imma", "property": "refractive index and optical absorption", "method": {"name": "r²SCAN by independent particles, moved to HSE06's gap, without excitons, local fields, phonons or spin–orbit coupling", "program": "dft", "known_error": "We have no test on magnets, and in our tests on 54 other crystals with direct gaps over 1.2 eV, it missed the refractive index measured below the gap by 3% on average."}, "notes": ["Spin–orbit coupling, which is left out, may change the gap and this spectrum.", "The onsets share the error of HSE06's gap. We have no test on such magnets, and in our tests on 44 magnetic insulators of 3d metals HSE06 missed the measured gap by 0.7 eV on average.", "Coordinates of k are in the reciprocal axes of the conventional cell.", "The remaining notes are on the crystal's structure and ground state.", "r²SCAN can choose the wrong magnetic order, or give one to a crystal that really has none."], "caution": "Some of these results are doubtful; see the notes after them.", "structure": {"cell": {"a": 7.544, "b": 8.098, "c": 11.085}, "sites": [["Cs", "4e", 0, 0.25, 0.6425], ["Ag", "4c", 0.25, 0.25, 0.25], ["In", "4a", 0, 0, 0], ["F", "4e", 0, 0.25, 0.3218], ["F", "4e", 0, 0.25, 0.9526], ["F", "16j", 0.196, 0.0272, 0.1278]], "relaxed_in": "r²SCAN", "starting_structure": "a calculated one from the Materials Project"}, "values": {"refractive_index_at_long_wavelengths": 1.61, "electronic_permittivity": 2.58, "refractive_index_at_589_nm": 1.7, "refractive_index_at_589_nm_by_polarisation": {"along a": 1.99, "along b": 1.53, "along c": 1.54}, "birefringence_at_long_wavelengths": 0.281, "birefringence_at_589_nm": 0.466, "abbe_number": null, "onset_of_direct_absorption_at_1_per_μm_eV": 2.74, "onset_above_band_gap_eV": 0.13, "onset_of_direct_absorption_at_10_per_μm_eV": 3.02, "direct_absorption_at_589_nm_per_μm": 0, "efficiency_of_an_ideal_solar_cell_0.5_μm_thick_by_direct_absorption_percent": 6.1}, "ground_state": {"method": "r²SCAN", "program": "dft", "energy_above_hull_meV_per_atom": 36, "magnetic_order": "antiferromagnetic"}, "notes_on_the_results": {"notes": ["Every transition is moved up by 1.83 eV, which makes the least direct gap 2.66 eV, as in HSE06. The band gap in HSE06 is 2.61 eV, and without phonons nothing is absorbed between the two.", "The transition across r²SCAN's least direct gap, at the zone-boundary point k = (0.5, 0, 0.5), is forbidden or nearly so: its Kane energy 2|p|²/m is under 0.01 eV. No transition at that point up to 3.0 eV higher has a mean Kane energy of 1 eV.", "Some polarisation reaches 1 per μm at 2.72 eV, and at 2.98 eV all of them do, a spread of 0.26 eV. By axis, it is first reached at 2.72 eV along a, 2.94 eV along b and 2.82 eV along c. In between, the strongest absorption falls back to 1.4 per μm, at 2.87 eV.", "Up to 10 eV, the mean ε₂, smoothed by 0.1 eV, has peaks of 4.4 at 3.1 eV, 0.77 at 4.3 eV, 1.4 at 5.3 eV and 0.50 at 7.2 eV.", "The mean index rises by 0.1452 from 656 to 486 nm, for an Abbe number of 4.8, which doesn't count, since the crystal absorbs at or near those wavelengths.", "Sunlight (AM1.5G) offers 5.0 mA/cm² above the band gap of 2.61 eV, of which a film 500 nm thick on a mirror, with no reflection at its front, absorbs 2.9 by direct transitions. With only the radiative loss of a perfect absorber with that gap, a film's efficiency would be 6.1%. That is as uncertain as the absorption near the edge.", "The shift exceeds the gap that it corrects, so the strength of the absorption near the edge is uncertain. Where that absorption is strong, the index is uncertain too, even at long wavelengths. In a magnet one shift for all transitions is crude, and those within an ion's own shell, which colour many such crystals, are missing.", "The remaining notes are on the crystal's structure and ground state.", "Started from a learned potential's guess instead, DFT relaxes the crystal into another form, with space group C2/c and 18.80 Å³ per atom, which is 5 meV per atom lower.", "Without a U, the gap in r²SCAN of a compound with moments on an open d shell can be several times too narrow."]}, "run_times": {"this_property": ["HSE06 single point with band energies (18 atoms, 3×3×3 k-mesh, bands at 5 k-points, spin-polarised): 92 s on 16 vCPUs (Intel Xeon).", "r²SCAN single point with independent-particle optics (18 atoms, 5×5×5 k-mesh, 150 bands, k·p interpolation between the k-points, spin-polarised): 2.3 min on 16 vCPUs (Intel Xeon).", "r²SCAN single point with independent-particle optics (18 atoms, 5×5×5 k-mesh, 1 k-point for the optics, 25 empty bands, spin-polarised): 44 s on 16 vCPUs (Intel Xeon).", "Together these used 73 vCPU-minutes."]}}